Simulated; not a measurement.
{"material": "amorphous Al₆₈Si₃₂ oxide", "family": "amorphous high-κ oxides", "design": {"base": "Al", "second": "Si", "second_percent": 32, "third": null, "third_percent": 0, "fourth": null, "fourth_percent": 0, "nitrogen": 0}, "nominal_atomic_percent": {"Al": 25.56, "O": 62.41, "Si": 12.03}, "method": "One cell of this glass, which learned potentials quenched from the melt and DFT then relaxed. One cell's values scatter about the glass's. Springs kept the hot anions from pairing. So fast a quench leaves more disorder than a real glass has, and the composition may really crystallise or unmix. VASP then calculated the cells in r²SCAN+rVV10 at one k-point, without spin. A cell counts as relaxed if no force is over 0.15 eV/Å. A learned potential proposes how the ions follow a strain or a field, and directions in which it slides are pinned. That can leave one cell's modulus a fifth too high. The moduli are Voigt's averages, an upper bound. Neighbours are counted within 1.32 times the cation's usual distance to its three nearest anions, and their means are over the cations. The mean bond length averages each kind of bond's median. The formation energy is from the elements' crystals and molecules, whose runs had their own cutoff and k-meshes, with no correction. The electrons' responses are plain r²SCAN's. The spectrum is of independent electrons on a finer mesh, with the empty bands raised by HSE06's shift. Tauc's line is fitted where α is 30,000 to 200,000 per cm, and no gap is given where it ends well below the cells' lowest transitions. The index is at 633 nm, from ε∞ in a finite field, with that spectrum's dispersion.", "check_against_measurements": {"summary": "Against measurements on dense films and bulk glasses of oxides and oxynitrides, this method's mean error, and its root-mean-square error in a change, were: density 1% low and 5% (45 cases); Young's modulus 18% low and 21% (29 cases); index 1% high and 3% (34 cases); dielectric constant κ 3% low and 37% (76 cases); Tauc gap 13% low and 23% (31 cases, and 1 with no value). Over amorphous materials of all sorts, they were 1% high and 2% for 50 bond lengths, and 1% high and 13% for 53 coordination numbers. No formation energy or thermal conductivity was compared.", "properties": {"density": {"bar": "met", "least_change_taken_as_resolved": "12%"}, "Young's modulus": {"bar": "missed, with an error in a change of 21% (23% among films), against a bar of 11% and 64% for predicting no change", "least_change_taken_as_resolved": "26%"}, "refractive index": {"bar": "missed, with an error in a change of 4.1% among films, against a bar of 3.5% and 19% for predicting no change", "least_change_taken_as_resolved": "7%"}, "dielectric constant κ": {"bar": "missed, with an error in a change of 37% (45% among films), against a bar of 15% and 90% for predicting no change", "least_change_taken_as_resolved": "57%"}, "Tauc gap": {"bar": "missed, with an error in a change of 23%, against a bar of 9% and 39% for predicting no change", "least_change_taken_as_resolved": "26%"}, "mean bond length": {"bar": "missed, with an error in a change of 2.7% among films, against a bar of 2% and 22% for predicting no change", "least_change_taken_as_resolved": "4%"}, "mean coordination number": {"bar": "missed, with an error in a change of 13% (15% among films), against a bar of 10% and 69% for predicting no change", "least_change_taken_as_resolved": "17%"}}}, "atoms_in_the_cell": {"Al": 26, "O": 63, "Si": 12}, "density_g_per_cm3": 2.924, "youngs_modulus_gpa": 127.932, "mean_coordination": 4.395, "mean_bond_length_angstrom": 1.76, "formation_energy_ev_per_atom": -3.075, "static_dielectric_constant": 6.733, "refractive_index": 1.627, "tauc_gap_ev": 6.039, "bulk_modulus_gpa": 97.674, "shear_modulus_gpa": 49.907, "electronic_dielectric_constant": 2.61, "hse06_gap_between_levels_at_gamma_ev": 5.27, "failures": [], "structure_from_the_learned_potential": {"cubic_cell_side_angstrom": 10.528, "positions_angstrom": {"Al": [[4.159, 10.202, 2.532], [4.36, 0.373, 5.182], [6.467, 0.449, 9.046], [6.77, 10.08, 3.67], [4.707, 4.666, 0.821], [1.578, 8.61, 9.907], [6.99, 5.829, 9.457], [3.648, 2.158, 9.966], [7.035, 1.208, 6.507], [9.991, 10.465, 4.806], [10.483, 2.941, 5.859], [5.883, 8.033, 7.643], [8.448, 8.05, 3.404], [0.658, 2.134, 8.618], [10.007, 5.47, 3.257], [3.17, 2.365, 2.589], [0.729, 5.942, 5.958], [7.396, 3.832, 2.673], [3.462, 6.683, 5.785], [10.333, 2.425, 2.926], [1.159, 5.847, 0.762], [5.028, 5.0, 3.44], [1.993, 4.429, 3.837], [9.283, 9.799, 0.164], [5.676, 7.859, 4.49], [4.7, 5.047, 8.305]], "O": [[6.3, 0.26, 5.248], [5.95, 0.247, 2.218], [1.216, 7.419, 8.737], [10.482, 1.356, 1.536], [5.377, 4.063, 6.87], [4.668, 9.388, 4.09], [3.916, 1.115, 3.584], [6.022, 4.72, 1.986], [7.415, 5.425, 6.393], [2.132, 5.215, 9.963], [8.488, 5.261, 8.821], [3.843, 3.425, 8.596], [3.574, 9.98, 6.504], [10.365, 7.299, 3.798], [9.366, 3.634, 6.976], [9.012, 8.546, 1.433], [2.451, 7.711, 3.227], [9.297, 9.027, 9.126], [0.877, 9.69, 4.143], [1.136, 2.311, 6.953], [5.627, 4.661, 9.865], [3.787, 3.111, 0.949], [10.037, 6.222, 0.443], [9.184, 3.842, 2.828], [1.513, 2.813, 3.167], [3.258, 6.004, 7.665], [4.035, 8.831, 1.466], [2.406, 5.278, 5.333], [4.632, 6.432, 4.287], [10.086, 0.807, 8.806], [3.889, 6.075, 1.569], [8.534, 6.331, 2.558], [1.909, 7.507, 0.758], [5.461, 1.301, 10.387], [5.672, 6.548, 8.499], [9.823, 10.01, 6.465], [4.241, 1.974, 5.965], [10.018, 1.728, 4.566], [6.684, 8.413, 3.061], [8.583, 9.884, 3.856], [2.867, 9.441, 9.164], [7.583, 7.91, 7.415], [6.471, 4.265, 4.256], [3.666, 3.941, 3.382], [0.182, 4.567, 4.783], [7.776, 0.206, 7.788], [1.816, 1.724, 10.012], [0.709, 5.216, 7.662], [6.035, 1.791, 7.875], [5.391, 9.602, 8.436], [9.725, 6.706, 6.287], [7.466, 2.677, 5.789], [7.388, 6.857, 0.223], [1.757, 7.542, 5.655], [7.296, 2.348, 1.766], [7.657, 0.258, 0.052], [3.772, 1.159, 8.429], [2.683, 0.732, 1.581], [10.427, 3.514, 9.397], [0.656, 9.881, 0.28], [1.102, 5.285, 2.443], [4.937, 7.726, 6.21], [7.573, 7.451, 4.927]], "Si": [[1.222, 8.138, 4.197], [8.746, 6.961, 1.01], [9.742, 4.439, 8.297], [1.274, 0.809, 0.763], [1.866, 5.982, 8.57], [3.198, 7.53, 1.791], [9.34, 10.167, 7.974], [8.165, 6.878, 6.337], [6.74, 4.087, 5.884], [6.61, 1.13, 1.036], [4.552, 2.448, 7.429], [3.776, 10.096, 8.06]]}}, "structure_relaxed_by_dft": {"cubic_cell_side_angstrom": 10.514, "positions_angstrom": {"Al": [[4.155, 10.191, 2.522], [4.343, 0.364, 5.169], [6.454, 0.443, 9.039], [6.777, 10.073, 3.668], [4.69, 4.659, 0.819], [1.552, 8.597, 9.879], [6.966, 5.814, 9.453], [3.638, 2.148, 9.958], [7.025, 1.191, 6.503], [9.987, 10.464, 4.803], [10.481, 2.946, 5.849], [5.869, 8.023, 7.636], [8.45, 8.045, 3.409], [0.669, 2.13, 8.599], [9.996, 5.469, 3.257], [3.167, 2.361, 2.586], [0.729, 5.938, 5.949], [7.397, 3.844, 2.66], [3.462, 6.677, 5.77], [10.318, 2.425, 2.919], [1.159, 5.843, 0.766], [5.032, 4.987, 3.443], [1.996, 4.427, 3.826], [9.268, 9.776, 0.181], [5.669, 7.856, 4.481], [4.685, 5.037, 8.292]], "O": [[6.288, 0.233, 5.252], [5.95, 0.262, 2.226], [1.203, 7.397, 8.716], [10.461, 1.351, 1.537], [5.372, 4.054, 6.862], [4.65, 9.368, 4.077], [3.914, 1.118, 3.579], [6.008, 4.709, 1.979], [7.41, 5.417, 6.387], [2.127, 5.198, 9.955], [8.465, 5.249, 8.817], [3.831, 3.42, 8.586], [3.536, 9.97, 6.485], [10.342, 7.307, 3.793], [9.346, 3.615, 6.966], [9.001, 8.526, 1.448], [2.447, 7.713, 3.209], [9.301, 9.003, 9.127], [0.891, 9.699, 4.137], [1.158, 2.327, 6.941], [5.617, 4.642, 9.85], [3.78, 3.102, 0.953], [10.019, 6.206, 0.448], [9.183, 3.843, 2.825], [1.512, 2.815, 3.154], [3.247, 5.989, 7.647], [4.041, 8.83, 1.442], [2.403, 5.276, 5.319], [4.631, 6.423, 4.276], [10.087, 0.802, 8.778], [3.875, 6.069, 1.554], [8.513, 6.314, 2.569], [1.9, 7.502, 0.744], [5.451, 1.297, 10.377], [5.657, 6.538, 8.489], [9.804, 9.982, 6.453], [4.249, 1.966, 5.951], [10.015, 1.737, 4.563], [6.686, 8.411, 3.056], [8.585, 9.882, 3.85], [2.846, 9.428, 9.149], [7.572, 7.903, 7.42], [6.478, 4.268, 4.247], [3.667, 3.933, 3.38], [0.178, 4.562, 4.783], [7.766, 0.198, 7.791], [1.813, 1.722, 9.998], [0.697, 5.199, 7.651], [6.033, 1.789, 7.871], [5.37, 9.59, 8.416], [9.713, 6.7, 6.281], [7.454, 2.655, 5.771], [7.361, 6.845, 0.234], [1.755, 7.536, 5.642], [7.308, 2.361, 1.748], [7.65, 0.25, 0.058], [3.767, 1.159, 8.419], [2.685, 0.727, 1.575], [10.403, 3.495, 9.39], [0.649, 9.863, 0.283], [1.105, 5.292, 2.448], [4.927, 7.721, 6.202], [7.559, 7.451, 4.928]], "Si": [[1.225, 8.141, 4.187], [8.725, 6.943, 1.018], [9.718, 4.424, 8.289], [1.27, 0.805, 0.762], [1.859, 5.961, 8.558], [3.196, 7.531, 1.77], [9.33, 10.14, 7.967], [8.153, 6.873, 6.335], [6.74, 4.075, 5.876], [6.608, 1.136, 1.037], [4.548, 2.446, 7.419], [3.753, 10.082, 8.042]]}}, "run_times": ["melt and quench on the learned potential PET-MAD-S 1.6, 3 runs (101 atoms): 3,037 to 3,543 s each on 4 vCPUs (Intel Xeon).", "r²SCAN+rVV10 relaxation in VASP, 6 runs (96 to 101 atoms): 152 to 257 s each on 16 vCPUs (AMD EPYC, Intel Xeon).", "r²SCAN response to a field in VASP, 4 runs (96 to 101 atoms): 457 to 844 s each on 16 vCPUs (AMD EPYC, Intel Xeon).", "r²SCAN+rVV10 force constants in VASP, 4 runs (96 to 101 atoms): 263 to 536 s each on 16 vCPUs (AMD EPYC).", "r²SCAN+rVV10 elastic constants in VASP, 6 runs (96 to 101 atoms): 475 to 1,130 s each on 16 vCPUs (AMD EPYC).", "HSE06 levels in VASP, 4 runs (96 to 101 atoms): 110 to 150 s each on 16 vCPUs (AMD EPYC).", "r²SCAN optical spectrum in VASP, 4 runs (96 to 101 atoms): 323 to 640 s each on 16 vCPUs (AMD EPYC, Intel Xeon).", "r²SCAN response to a field in VASP (again, by damped steps, as the Born charges had missed their sum rule) (101 atoms): 939 s on 16 vCPUs (Intel Xeon).", "melt and quench on the learned potential PET-MAD-S 1.6 (with VASP's single points, to correct its pressure), 3 runs (96 to 101 atoms): 6,021 to 6,425 s each on 4 vCPUs (AMD EPYC)."]}